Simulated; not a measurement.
{"material": "amorphous Si₅₅H₄₅ at 2.042 g/cm³", "family": "covalent amorphous films", "design": {"base": "Si", "second": "H", "second_percent": 45, "third": null, "third_percent": 0, "fourth": null, "fourth_percent": 0, "packing": 99}, "nominal_atomic_percent": {"H": 45.0, "Si": 55.0}, "method": "One cell of this glass, which learned potentials quenched from the melt and DFT then relaxed. One cell's values scatter about the glass's. Springs hindered gas molecules from forming while it was hot, and where there is Si they also hinder any O from bonding to C or H. The density is an input. So fast a quench leaves far more dangling bonds than a real film has, and the composition may really crystallise or unmix. VASP then calculated the cells in r²SCAN+rVV10 at one k-point, without spin. A cell counts as relaxed if no force is over 0.15 eV/Å. A learned potential proposes how the ions follow a strain or a field, and directions in which it slides are pinned. That can leave one cell's modulus a fifth too high. The moduli are Voigt's averages, an upper bound. Neighbours are counted within 0.4 Å of the sum of their covalent radii but not across four-membered rings, and their means are over the atoms other than hydrogen. The mean bond length averages each kind of bond's median, and leaves out bonds to hydrogen. The formation energy is from the elements' crystals and molecules, whose runs had their own cutoff and k-meshes, with no correction. The electrons' responses are plain r²SCAN's. The spectrum is of independent electrons on a finer mesh, with the empty bands raised by HSE06's shift. The index is at 633 nm, from ε∞ in a finite field, with that spectrum's dispersion. A defect's absorption can pull a cell's index below √ε∞.", "check_against_measurements": {"summary": "Against measurements on deposited films, at their measured densities, this method's mean error, and its root-mean-square error in a change, were: Young's modulus 15% high and 31% (9 cases, and 4 with no value); index 31% high and 76% (10 cases, and 7 with no value); dielectric constant κ 4% low and 23% (13 cases, and 1 with no value). Over amorphous materials of all sorts, they were 1% high and 2% for 50 bond lengths, and 1% high and 13% for 53 coordination numbers. The index did no better than predicting no change. No formation energy or thermal conductivity was compared.", "properties": {"Young's modulus": {"bar": "missed, with an error in a change of 31%, against a bar of 22% and 143% for predicting no change", "least_change_taken_as_resolved": "37%"}, "dielectric constant κ": {"bar": "missed, with an error in a change of 23%, against a bar of 15% and 40% for predicting no change", "least_change_taken_as_resolved": "27%"}, "mean bond length": {"bar": "missed, with an error in a change of 2.7% among films, against a bar of 2% and 22% for predicting no change", "least_change_taken_as_resolved": "4%"}, "mean coordination number": {"bar": "missed, with an error in a change of 13% (15% among films), against a bar of 10% and 69% for predicting no change", "least_change_taken_as_resolved": "17%"}}, "failed": {"refractive index": "an error in a change of 76%, against a bar of 3.5% and 18% for predicting no change"}}, "atoms_in_the_cell": {"H": 66, "Si": 81}, "density_g_per_cm3": 2.042, "youngs_modulus_gpa": 83.242, "mean_coordination": 3.988, "mean_bond_length_angstrom": 2.319, "formation_energy_ev_per_atom": 0.187, "pressure_gpa": 4.923, "static_dielectric_constant": 11.112, "refractive_index": 3.257, "bulk_modulus_gpa": 61.033, "shear_modulus_gpa": 32.703, "electronic_dielectric_constant": 9.039, "hse06_gap_between_levels_at_gamma_ev": 1.122, "failures": [], "structure_from_the_learned_potential": {"cubic_cell_side_angstrom": 12.394, "positions_angstrom": {"H": [[10.939, 4.709, 1.334], [11.242, 2.634, 2.54], [7.196, 5.151, 11.653], [2.957, 2.262, 4.221], [0.467, 4.208, 7.036], [3.967, 0.304, 4.731], [9.946, 8.946, 2.156], [10.65, 0.947, 12.001], [2.747, 10.68, 11.931], [9.135, 11.07, 11.927], [8.724, 0.511, 0.885], [3.917, 4.076, 0.269], [4.8, 2.896, 1.869], [1.847, 7.793, 12.24], [8.672, 1.115, 6.497], [10.094, 6.799, 11.664], [12.369, 2.23, 10.968], [10.64, 9.374, 0.322], [9.304, 9.776, 4.747], [1.345, 8.238, 5.258], [1.513, 4.727, 0.021], [7.822, 3.419, 6.454], [12.312, 6.539, 0.436], [11.712, 5.141, 3.965], [5.858, 12.038, 4.035], [8.24, 9.712, 7.944], [4.142, 8.083, 12.273], [9.157, 4.658, 11.827], [8.331, 6.605, 10.127], [9.121, 10.856, 2.013], [0.155, 12.301, 0.952], [7.136, 4.1, 1.255], [8.589, 9.524, 0.91], [7.676, 9.387, 3.085], [5.041, 9.354, 11.065], [9.13, 2.796, 1.21], [8.443, 5.729, 0.805], [4.152, 7.41, 8.658], [7.652, 4.395, 3.93], [10.392, 6.692, 1.448], [8.208, 7.113, 2.695], [5.154, 2.322, 5.544], [10.934, 10.449, 3.322], [1.371, 10.157, 10.544], [3.862, 1.774, 0.797], [10.904, 0.009, 1.695], [5.907, 7.121, 11.148], [12.378, 11.344, 9.181], [9.429, 2.64, 7.928], [9.239, 4.663, 2.308], [7.072, 2.392, 4.517], [6.176, 4.384, 5.722], [6.888, 8.875, 9.743], [7.25, 2.039, 2.427], [10.056, 12.165, 4.795], [7.028, 12.13, 2.169], [12.327, 10.695, 11.796], [9.747, 11.235, 6.674], [7.551, 10.875, 10.141], [10.981, 0.832, 9.399], [0.963, 0.205, 10.744], [3.1, 5.999, 12.374], [1.635, 9.468, 1.252], [10.368, 1.072, 7.034], [3.075, 8.491, 10.6], [4.958, 0.946, 2.642]], "Si": [[11.638, 9.399, 11.623], [9.122, 7.607, 10.876], [10.873, 6.912, 6.25], [9.052, 0.665, 4.143], [9.7, 5.59, 7.624], [3.74, 7.026, 0.819], [9.791, 3.81, 10.795], [2.394, 1.867, 0.661], [5.773, 12.155, 11.998], [4.147, 0.263, 10.436], [6.947, 1.714, 11.646], [5.393, 6.855, 4.278], [6.44, 3.035, 8.553], [2.064, 1.199, 10.847], [8.656, 12.315, 7.375], [4.203, 4.379, 11.249], [5.5, 6.074, 2.051], [11.136, 4.987, 9.339], [5.856, 9.845, 12.201], [4.767, 4.048, 2.789], [3.803, 10.968, 8.856], [11.178, 2.32, 11.843], [2.6, 4.995, 9.698], [9.444, 6.824, 4.44], [5.261, 1.751, 7.083], [7.085, 8.828, 8.277], [0.262, 11.785, 7.789], [11.687, 3.44, 1.385], [1.512, 3.914, 1.268], [5.112, 2.424, 10.38], [2.964, 1.972, 7.347], [12.32, 3.365, 8.156], [2.869, 11.801, 5.164], [2.031, 2.681, 5.319], [7.1, 11.859, 4.83], [7.835, 9.66, 4.542], [10.295, 9.212, 9.731], [7.644, 6.738, 7.492], [9.285, 3.496, 6.728], [7.767, 8.625, 0.084], [1.436, 0.053, 1.688], [7.38, 7.474, 5.284], [6.073, 5.674, 10.865], [7.571, 6.756, 1.399], [9.533, 0.517, 9.393], [3.793, 9.757, 5.618], [0.076, 6.135, 4.806], [2.589, 10.582, 1.005], [4.216, 8.693, 3.639], [12.109, 10.177, 4.182], [1.925, 2.859, 9.186], [0.93, 12.151, 3.918], [7.652, 2.728, 1.181], [0.3, 7.984, 3.351], [12.358, 1.697, 4.913], [2.47, 12.138, 7.392], [11.342, 10.547, 6.361], [2.373, 8.091, 6.321], [2.634, 5.042, 2.968], [9.16, 4.609, 3.771], [11.801, 1.371, 7.116], [6.002, 3.393, 4.649], [4.081, 5.99, 8.169], [9.471, 12.288, 2.002], [8.993, 11.008, 10.456], [0.482, 7.45, 11.81], [8.257, 2.352, 9.846], [5.572, 12.211, 1.915], [1.996, 4.937, 5.146], [10.547, 7.665, 2.546], [1.103, 8.088, 8.277], [5.325, 10.094, 7.364], [0.665, 6.327, 9.793], [10.159, 2.708, 4.703], [2.336, 9.418, 9.717], [4.688, 10.102, 1.855], [6.214, 5.311, 8.588], [6.398, 12.098, 6.999], [3.712, 6.238, 5.902], [2.479, 7.411, 2.675], [11.338, 8.705, 7.659]]}}, "structure_relaxed_by_dft": {"cubic_cell_side_angstrom": 12.394, "positions_angstrom": {"H": [[10.961, 4.614, 1.586], [11.485, 2.433, 2.571], [7.255, 5.127, 11.597], [2.942, 2.25, 4.211], [0.423, 4.228, 7.045], [3.996, 0.304, 4.741], [9.906, 8.906, 2.161], [10.634, 0.971, 12.007], [2.813, 10.811, 11.911], [9.188, 11.072, 11.914], [8.707, 0.462, 0.94], [3.963, 4.016, 0.222], [4.853, 2.843, 1.858], [1.777, 7.702, 12.311], [8.448, 1.354, 6.629], [10.09, 6.859, 11.628], [12.378, 2.273, 10.988], [10.562, 9.312, 0.304], [9.326, 9.787, 4.695], [1.266, 8.165, 5.313], [1.531, 4.734, 12.383], [7.829, 3.553, 6.485], [12.214, 6.423, 0.401], [11.711, 5.092, 4.037], [5.854, 12.062, 4.074], [8.273, 9.727, 7.888], [4.222, 8.065, 12.281], [9.225, 4.749, 11.914], [8.323, 6.688, 10.073], [9.187, 10.792, 2.027], [0.156, 12.359, 0.943], [7.18, 4.104, 1.217], [8.542, 9.551, 0.932], [7.579, 9.434, 3.076], [4.995, 9.369, 11.068], [9.168, 2.747, 1.179], [8.441, 5.72, 0.782], [4.178, 7.408, 8.677], [7.654, 4.38, 4.036], [10.337, 6.644, 1.421], [8.207, 7.134, 2.68], [5.018, 2.334, 5.507], [11.007, 10.381, 3.247], [1.343, 10.156, 10.585], [3.9, 1.748, 0.753], [10.93, 0.024, 1.718], [5.921, 7.104, 11.119], [12.342, 11.278, 9.099], [9.458, 2.719, 7.995], [9.157, 4.64, 2.317], [7.056, 2.338, 4.594], [6.115, 4.388, 5.734], [6.878, 8.891, 9.705], [7.267, 2.052, 2.439], [10.109, 12.102, 4.88], [7.031, 12.105, 2.176], [12.331, 10.648, 11.91], [9.338, 11.391, 6.704], [7.579, 10.885, 10.121], [10.998, 0.847, 9.377], [0.929, 0.207, 10.722], [3.181, 5.975, 12.318], [1.658, 9.447, 1.121], [10.345, 1.051, 6.967], [3.061, 8.469, 10.636], [4.94, 0.948, 2.661]], "Si": [[11.615, 9.372, 11.654], [9.118, 7.677, 10.843], [10.938, 6.976, 6.256], [9.076, 0.589, 4.182], [9.754, 5.626, 7.593], [3.796, 6.997, 0.801], [9.818, 3.882, 10.87], [2.43, 1.846, 0.634], [5.775, 12.155, 12.006], [4.158, 0.259, 10.411], [6.939, 1.721, 11.651], [5.404, 6.873, 4.29], [6.518, 3.063, 8.511], [2.058, 1.176, 10.825], [8.538, 0.088, 7.416], [4.244, 4.354, 11.205], [5.529, 6.034, 2.076], [11.138, 4.996, 9.343], [5.835, 9.843, 12.2], [4.801, 3.998, 2.777], [3.793, 10.943, 8.86], [11.188, 2.339, 11.87], [2.595, 5.007, 9.71], [9.492, 6.818, 4.438], [5.225, 1.791, 7.111], [7.11, 8.859, 8.238], [0.262, 11.706, 7.703], [11.744, 3.368, 1.454], [1.552, 3.901, 1.229], [5.141, 2.409, 10.299], [2.927, 2.005, 7.349], [12.286, 3.353, 8.149], [2.873, 11.824, 5.172], [2.006, 2.69, 5.3], [7.095, 11.874, 4.875], [7.845, 9.681, 4.53], [10.338, 9.266, 9.697], [7.678, 6.755, 7.465], [9.298, 3.516, 6.752], [7.756, 8.633, 0.084], [1.435, 0.062, 1.699], [7.417, 7.485, 5.251], [6.118, 5.661, 10.823], [7.581, 6.751, 1.386], [9.537, 0.582, 9.415], [3.742, 9.753, 5.597], [0.099, 6.152, 4.786], [2.584, 10.599, 0.969], [4.202, 8.688, 3.622], [12.169, 10.108, 4.142], [1.898, 2.877, 9.197], [0.916, 12.141, 3.93], [7.683, 2.721, 1.183], [0.329, 7.946, 3.253], [12.335, 1.687, 4.939], [2.472, 12.155, 7.41], [11.272, 10.607, 6.218], [2.336, 8.085, 6.334], [2.679, 5.003, 2.954], [9.147, 4.59, 3.785], [11.786, 1.324, 7.142], [5.979, 3.345, 4.692], [4.078, 5.991, 8.169], [9.5, 12.238, 2.033], [9.022, 11.041, 10.44], [0.415, 7.388, 11.841], [8.297, 2.419, 9.913], [5.571, 12.222, 1.925], [2.014, 4.944, 5.134], [10.551, 7.631, 2.502], [1.096, 8.089, 8.307], [5.302, 10.079, 7.343], [0.653, 6.322, 9.797], [10.128, 2.665, 4.723], [2.317, 9.412, 9.765], [4.674, 10.121, 1.854], [6.231, 5.328, 8.541], [6.313, 12.13, 7.032], [3.722, 6.257, 5.898], [2.504, 7.366, 2.629], [11.401, 8.821, 7.607]]}}, "run_times": ["melt and quenches on learned NEPs in LAMMPS, and an anneal on PET-MAD-S 1.6, 6 runs (146 to 147 atoms): 3,704 to 7,616 s each on 4 vCPUs (AMD EPYC, Intel Xeon).", "r²SCAN+rVV10 relaxation in VASP, 6 runs (146 to 147 atoms): 294 to 981 s each on 16 vCPUs (AMD EPYC, Intel Xeon).", "r²SCAN response to a field in VASP, 3 runs (146 to 147 atoms): 892 to 1,411 s each on 16 vCPUs (AMD EPYC).", "r²SCAN+rVV10 force constants in VASP, 3 runs (146 to 147 atoms): 467 to 565 s each on 16 vCPUs (AMD EPYC, Intel Xeon).", "r²SCAN+rVV10 elastic constants in VASP, 6 runs (146 to 147 atoms): 502 to 735 s each on 16 vCPUs (AMD EPYC, Intel Xeon).", "HSE06 levels in VASP, 4 runs (146 to 147 atoms): 49 to 101 s each on 16 vCPUs (AMD EPYC, Intel Xeon).", "r²SCAN optical spectrum in VASP, 4 runs (146 to 147 atoms): 211 to 523 s each on 16 vCPUs (AMD EPYC, Intel Xeon).", "r²SCAN response to a field in VASP, with no result: 54 s on 16 vCPUs (AMD EPYC)."]}